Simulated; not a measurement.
{"formula": "Sc4Ti2Sn3C3", "space_group": "C2/c", "property": "Mössbauer parameters", "of": {"nucleus": "119Sn"}, "method": {"name": "r²SCAN", "program": "dft", "known_error": "In our tests its isomer shifts missed 27 measured ones by 0.12 mm/s on average, and its splittings were typically a quarter off, and too large for tin(II)."}, "notes": ["The parameters are for atoms at rest. Velocities are for the γ ray of 23.87 keV. The splitting has the sign of eQVzz, for the excited level's tabulated quadrupole moment Q of −132 mb (Stone, IAEA, INDC(NDS)-0833, 2021). A site's number counts its element's sites in the structure's order.", "The isomer shift is against CaSnO₃ or SnO₂, from the density at the nucleus by a straight line that is fitted to the measured shifts of 27 sites. How well it ranks similar crystals hasn't been tested.", "Spin–orbit coupling is left out, which can move the gradients at and beside Sn. In our tests it moved some heavy elements' by next to nothing, and Bi's in Bi₂Se₃ by over half.", "The remaining notes are on the crystal's structure and ground state.", "r²SCAN puts grey tin, the reference for Sn, about 0.1 eV per atom too far below white tin, the metal (against the real difference in Mehl et al., arXiv:2010.07168). So a metal's formation energy can be about 0.1 eV too high for each Sn atom, as our fit to measured intermetallics also finds, with a wide scatter. That changes its energy above the hull only where elemental Sn is a competing phase."], "values": {"sites": {"Sn1": {"isomer_shift_mm_per_s": 2.15, "quadrupole_splitting_mm_per_s": 2.7, "Vzz_1e21_V_per_m2": -32.6, "asymmetry": 0.01, "Vzz_axis": "at 39° to its shortest bond (to Sc)"}, "Sn2": {"isomer_shift_mm_per_s": 2.17, "quadrupole_splitting_mm_per_s": 2.72, "Vzz_1e21_V_per_m2": -32.9, "asymmetry": 0.01, "Vzz_axis": "at 39° to its shortest bond (to Sc)"}}, "mean_isomer_shift_mm_per_s": 2.16}, "structure": {"cell": {"a": 9.904, "b": 5.717, "c": 14.752, "beta": 103.02}, "sites": [["Sc", "8f", 0.1122, 0.078, 0.0855], ["Sc", "8f", 0.2186, 0.0859, 0.4145], ["Ti", "8f", 0.0608, 0.4141, 0.9254], ["Sn", "4e", 0, 0.897, 0.25], ["Sn", "8f", 0.1567, 0.4264, 0.2489], ["C", "4c", 0.25, 0.25, 0], ["C", "8f", 0.0773, 0.2679, 0.5]], "relaxed_in": "r²SCAN", "starting_structure": "a calculated one from the Open Quantum Materials Database"}, "ground_state": {"method": "r²SCAN", "program": "dft", "energy_above_hull_meV_per_atom": 29, "magnetic_order": "none"}, "notes_on_the_results": {"notes": ["By Löwdin's projections, Sn1's valence shell holds 1.50 s and 2.97 p electrons, of which the p orbital along the axis of Vzz holds 1.30 electrons, and the two across it 0.83 each on average; Sn2's valence shell holds 1.51 s and 2.96 p electrons, of which the p orbital along the axis of Vzz holds 1.30 electrons, and the two across it 0.83 each on average. These counts move charge from anions to cations, so they compare only between sites with like neighbours, and to about 0.03 electron. In our tests such counts followed large changes of a gradient, but not always those of about 10%. In a few test crystals an s electron was worth about +3.6 mm/s of shift, and a p electron −0.4."]}, "run_times": {"this_property": ["r²SCAN single point with electric field gradients, 2 runs (24 atoms): 18 s (243 k-points) and 26 s (484 k-points) on 16 vCPUs (AMD EPYC).", "r²SCAN single point (24 atoms, 243 k-points): 30 s on 16 vCPUs (AMD EPYC).", "Together these used 20 vCPU-minutes."]}}